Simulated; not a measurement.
{"formula": "ThSiTe", "space_group": "I4/mmm", "property": "electron–phonon coupling and superconductivity", "method": {"name": "An attempt at harmonic phonons and their coupling to the electrons by linear response in r²SCAN, without spin–orbit coupling", "program": "dft", "known_error": "In our tests, several metals that have been made had an imaginary phonon in PBEsol, and of the 48 that didn't, three had one in r²SCAN."}, "notes": ["The second relaxation and the linear response have no dispersion forces.", "The remaining notes are on the crystal's structure and ground state.", "A real form can lie above another if it is made at high pressure or temperature. DFT can also misrank two forms, as r²SCAN puts rutile above anatase, and hcp Co above bcc."], "caution": "The crystal's structure or ground state is in some doubt; see the notes after the results.", "values": {"electron_phonon_coupling_lambda": null, "superconducting_temperature_K": null}, "structure": {"cell": {"a": 4.155, "c": 18.462}, "sites": [["Th", "4e", 0, 0, 0.1206], ["Si", "4c", 0, 0.5, 0], ["Te", "4e", 0, 0, 0.3109]], "relaxed_in": "r²SCAN+rVV10", "starting_structure": "a calculated one from the Materials Project"}, "ground_state": {"method": "r²SCAN+rVV10", "program": "dft", "energy_above_hull_meV_per_atom": 30, "magnetic_order": "none"}, "notes_on_the_results": {"notes": ["No value is given. In r²SCAN it has an imaginary harmonic phonon, of 24.2i meV at Γ. The crystal may distort, or be held by its atoms' own motion, or the functional may be wrong. Over the two modes of that frequency, Si has 100% of the atoms' mean square displacement. That displacement is 100% in the plane of a and b. Of the mean square motion between Si and its nearest neighbours (Si and Th), 41% is along the bonds and the rest across them. For the linear response, the crystal was first relaxed again in r²SCAN, where its volume is 1.3% larger. Spin–orbit coupling is left out, which may matter with Th.", "The remaining notes are on the crystal's structure and ground state.", "The crystal lies 30 meV per atom above another structure of this formula, one from our own calculations in space group Imm2."]}, "run_times": {"this_property": ["r²SCAN single point, 2 runs (6 atoms): 3 s (64 k-points) and 8 s (576 k-points) on 4 vCPUs.", "r²SCAN relaxation, 2 runs (6 atoms): 11 s (243 k-points, 6 steps) and 34 s (576 k-points, 5 steps) on 4 vCPUs (Intel Xeon).", "r²SCAN DFPT electron–phonon coupling with its ground state, Boltzmann resistivity and Eliashberg equations, stopped early after an imaginary phonon (6 atoms, 243 k-points, 9-point q-mesh): 2.0 min on 16 vCPUs (AMD EPYC).", "Together these used 36 vCPU-minutes."]}}